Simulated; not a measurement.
{"formula": "La3Au2In4", "space_group": "C2/m", "property": "Mössbauer parameters", "of": {"nucleus": "197Au"}, "method": {"name": "r²SCAN", "program": "dft", "known_error": "Those of linear gold(I) were 11 to 38% too small, and those of square-planar gold(III) up to 1.9 mm/s off, most of all where the measured one is near zero."}, "notes": ["Spin–orbit coupling is left out, which can move the gradients at and beside Au and In. In our tests it moved some heavy elements' by next to nothing, and Bi's in Bi₂Se₃ by over half.", "The line was fitted to shifts from −1.47 to +2.45 mm/s, so one outside that range may be further off."], "structure": {"cell": {"a": 11.684, "b": 4.838, "c": 9.288, "beta": 112.91}, "sites": [["La", "2a", 0, 0, 0], ["La", "4i", 0.3218, 0, 0.3556], ["Au", "4i", 0.3981, 0, 0.7281], ["In", "4i", 0.0214, 0, 0.3562], ["In", "4i", 0.258, 0, 0.9161]], "relaxed_in": "r²SCAN", "starting_structure": "a calculated one from the Alexandria database"}, "values": {"sites": {"Au": {"isomer_shift_mm_per_s": null, "quadrupole_splitting_mm_per_s": 4.02, "Vzz_1e21_V_per_m2": 37.7, "asymmetry": 0.17, "Vzz_axis": "at 89° to its shortest bond (to In)"}}}, "ground_state": {"method": "r²SCAN", "program": "dft", "energy_above_hull_meV_per_atom": 9, "magnetic_order": "none"}, "notes_on_the_results": {"notes": ["The parameters are for atoms at rest. Velocities are for the γ ray of 77.3 keV. The splitting has the sign of eQVzz, for the ground level's tabulated quadrupole moment Q of +547 mb (Stone, IAEA, INDC(NDS)-0833, 2021).", "At Au the isomer shift comes out as +4.20 mm/s.", "By Löwdin's projections in the DFT code, Au's d orbitals hold 9.59 electrons, and dxy + dx²−y² − (dxz + dyz)/2 − dz² is −0.04, with z along the axis of Vzz. These counts move charge from anions to cations, so they compare only between sites with like neighbours, and to about 0.03 electron. A positive imbalance makes Vzz more positive, but uneven p orbitals, which aren't counted, often outweigh it.", "The isomer shift is against a source in Pt, from the density at the nucleus by a straight line that is fitted to the measured shifts of 12 sites. It misses those by nearly a fifth of their range, so the shift isn't given as a value."]}, "run_times": {"this_property": ["r²SCAN single point with electric field gradients (9 atoms, 1,728 k-points): 67 s on 16 vCPUs (Intel Xeon).", "r²SCAN single point with electric field gradients on a coarser k-mesh as a check (9 atoms, 810 k-points): 70 s on 4 vCPUs (Intel Xeon).", "r²SCAN single point (9 atoms, 400 k-points): 17 s on 16 vCPUs (AMD EPYC).", "Together these used 27 vCPU-minutes."]}}